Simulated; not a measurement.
{"formula": "Hf2ZrGeO8", "space_group": "I-42m", "property": "band gap under pressure", "method": {"name": "r²SCAN, from cells of slightly less and more volume with the shape and atoms relaxed, at 0 K", "program": "dft", "known_error": "In our tests of r²SCAN on nine mostly stiff crystals without moments, the gap's dE/d ln V was on average 1.0 eV from the measured one and its dE/dP 7 meV per GPa, though a soft crystal's error per GPa can be many times that."}, "notes": ["The slopes leave out spin–orbit coupling, which can change them.", "The remaining notes are on the crystal's structure and ground state.", "The gap in r²SCAN is typically 20 to 30% too narrow, by our tests."], "structure": {"cell": {"a": 4.993, "c": 10.47}, "sites": [["Hf", "4d", 0, 0.5, 0.25], ["Zr", "2a", 0, 0, 0], ["Ge", "2b", 0, 0, 0.5], ["O", "8i", 0.1974, 0.1974, 0.1604], ["O", "8i", 0.2137, 0.2137, 0.4108]], "relaxed_in": "r²SCAN", "starting_structure": "a calculated one, made by putting other elements into a structure from the Materials Project or the Crystallography Open Database and relaxing it with the learned potential PET-OMat"}, "values": {"gap_slope_with_pressure_meV_per_GPa": 16.5, "gap_slope_with_log_volume_eV": -3.67, "least_direct_gap_slope_with_log_volume_eV": -3.18, "hydrostatic_bulk_modulus_GPa": 222}, "ground_state": {"method": "r²SCAN", "program": "dft", "energy_above_hull_meV_per_atom": 11, "band_gap_eV": 4.82, "band_gap_with_spin_orbit_eV": 4.81, "magnetic_order": "none"}, "notes_on_the_results": {"notes": ["With 2% less and more volume (steps of 0.02 in ln V), and the shape and atoms relaxed, the pressure changes by +4.65 and −4.23 GPa, which is a bulk modulus of 222 GPa. Each 1% of volume changes a by 0.27% and c by 0.46%.", "The r²SCAN gap changes by +74 meV when squeezed and by −72 meV when stretched, so dE/d ln V is −3.67 eV and dE/dP is 16.5 meV per GPa.", "The least direct gap changes by +64 meV when squeezed and by −63 meV when stretched, so its dE/d ln V is −3.18 eV and its dE/dP is 14.3 meV per GPa."]}, "run_times": {"this_property": ["r²SCAN relaxation in a fixed cell, 5 runs (12 atoms, 288 k-points): from 8 s (1 step) to 13 s (4 steps) on 16 vCPUs (AMD EPYC), summing to 52 s.", "r²SCAN single point with band energies, 3 runs (12 atoms, 75 k-points, bands at 21 k-points): 9 to 13 s each on 4 vCPUs (AMD EPYC), summing to 32 s.", "Together these used 16 vCPU-minutes."]}}